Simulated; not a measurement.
{"formula": "BiBO3", "space_group": "P2_1/c", "property": "Seebeck coefficient against doping and temperature", "of": {"carriers": "holes"}, "method": {"name": "Boltzmann equation at a constant relaxation time, on r²SCAN's bands with spin–orbit coupling", "program": "The DFT code and BoltzTraP2 26.3.1", "known_error": "In our only tests with gaps over 1 eV in r²SCAN, on three oxides and TiCoSb, whose gaps reach 2.2 eV, it fell short of all 14 measured coefficients, typically by a third."}, "notes": ["BoltzTraP2 interpolated the bands from 275 k-points that symmetry leaves distinct, and misses further points near the edges by about 1 meV.", "Each mass is that of one parabolic band with as many holes and the same conductivity or Seebeck coefficient.", "The values without an axis are for grains of all orientations side by side. In so low a symmetry the axes are the conductivity's principal ones, which are found anew at each doping and temperature.", "While one sign of carrier conducts, the coefficient depends on how the relaxation time changes with energy, and not on its length. The second set of values has scattering in proportion to the density of states, which in doped crystals missed measurements by more, nearly always falling short, and sometimes had the wrong sign.", "The highest power factor is sought among the dopings of 10¹⁷ to 10²¹ per cm³ that give the coefficient the carriers' own sign, and leave the Fermi level within 0.5 eV of the gap.", "Doping only moves the Fermi level in the static crystal's bands, which is crude at 10²¹ per cm³. Phonon drag and polarons are left out, and whether the crystal can be so doped or so heated isn't calculated.", "The remaining notes are on the crystal's structure and ground state.", "With spin–orbit coupling a gap in r²SCAN is usually too narrow, so it needn't be nearer the real one than the gap without."], "structure": {"cell": {"a": 6.616, "b": 5.052, "c": 8.321, "beta": 109.25}, "sites": [["Bi", "4e", 0.2414, 0.2395, 0.1237], ["B", "4e", 0.2895, 0.7472, 0.8878], ["O", "4e", 0.1651, 0.6229, 0.4663], ["O", "4e", 0.2614, 0.0223, 0.363], ["O", "4e", 0.4296, 0.615, 0.3281]], "relaxed_in": "r²SCAN", "starting_structure": "a measured one from the Crystallography Open Database"}, "values": {"net_doping_per_cm3": [1e+18, 1e+19, 1e+20, 1e+21], "seebeck_coefficient_microvolt_per_K": {"300 K": [520, 324, 147, 52], "600 K": [624, 427, 238, 97], "900 K": [690, 492, 298, 132]}, "seebeck_coefficient_with_scattering_by_density_of_states_microvolt_per_K": {"300 K": [459, 264, 94, 10], "600 K": [552, 355, 166, 30], "900 K": [610, 412, 219, 58]}, "seebeck_coefficient_by_axis_microvolt_per_K": {"best conducting": {"300 K": [519, 323, 145, 46], "600 K": [618, 420, 230, 82], "900 K": [676, 478, 284, 117]}, "second": {"300 K": [525, 329, 152, 62], "600 K": [638, 440, 252, 114], "900 K": [709, 511, 317, 146]}, "third": {"300 K": [517, 321, 144, 55], "600 K": [624, 427, 238, 108], "900 K": [696, 498, 306, 145]}}, "conductivity_over_relaxation_time_1e18_per_ohm_m_s": {"300 K": [0.023, 0.23, 2.2, 15], "600 K": [0.02, 0.19, 1.9, 14], "900 K": [0.016, 0.16, 1.6, 13]}, "conductivity_over_relaxation_time_by_axis_1e18_per_ohm_m_s": {"best conducting": {"300 K": [0.039, 0.39, 3.6, 24], "600 K": [0.032, 0.32, 3.0, 21], "900 K": [0.025, 0.25, 2.4, 18]}, "second": {"300 K": [0.018, 0.18, 1.7, 14], "600 K": [0.016, 0.16, 1.6, 14], "900 K": [0.015, 0.15, 1.5, 13]}, "third": {"300 K": [0.013, 0.13, 1.2, 7.9], "600 K": [0.01, 0.1, 0.99, 7.7], "900 K": [0.0088, 0.088, 0.86, 7.2]}}, "fermi_level_below_the_valence_band_top_eV": {"300 K": [-0.09, -0.03, 0.05, 0.22], "600 K": [-0.25, -0.13, 0.0, 0.2], "900 K": [-0.43, -0.25, -0.06, 0.17]}, "conductivity_mass_in_electron_masses": {"300 K": [1.2, 1.2, 1.3, 1.8], "600 K": [1.4, 1.4, 1.5, 2.0], "900 K": [1.7, 1.7, 1.8, 2.2]}, "seebeck_mass_in_electron_masses": {"300 K": [1.2, 1.2, 1.3, 1.8], "600 K": [1.4, 1.4, 1.4, 1.7], "900 K": [1.5, 1.5, 1.6, 1.7]}, "highest_power_factor_over_relaxation_time_1e10_W_per_m_K2_s": {"300 K": 4.7, "600 K": 14, "900 K": 23}, "doping_at_that_power_factor_per_cm3": {"300 K": 1e+20, "600 K": 6e+20, "900 K": 7e+20}, "seebeck_coefficient_at_that_power_factor_microvolt_per_K": {"300 K": 137, "600 K": 121, "900 K": 151}, "gap_of_these_bands_eV": 3.23}, "ground_state": {"method": "r²SCAN", "program": "dft", "energy_above_hull_meV_per_atom": 0, "magnetic_order": "none"}, "notes_on_the_results": {"notes": ["The bands have a gap of 3.23 eV, against a gap of 3.69 eV without spin–orbit coupling.", "Within 0.3 eV of their top, the valence bands have maxima at the zone-boundary point k = (0.5, 0, 0) (one valley). Here k is in the reciprocal axes of the conventional cell. Valleys with a barrier of under 15 meV between them count as one.", "The remaining notes are on the crystal's structure and ground state.", "Without spin–orbit coupling, a wide gap in r²SCAN of an oxide of Bi is typically within about 10% of the measured edge of absorption."]}, "run_times": {"this_property": ["r²SCAN+SOC single point with band energies, 3 runs (20 atoms, 36 k-points): from 15 s (bands at 23 k-points) to 85 s (bands at 244 k-points) on 16 vCPUs (AMD EPYC), summing to 2.1 min.", "BoltzTraP2, band interpolation and Boltzmann transport (20 atoms, 9 bands, 275 irreducible k-points): 7 s on 4 vCPUs (Intel Xeon).", "BoltzTraP2, band interpolation and search for valleys (20 atoms, 9 bands, 275 irreducible k-points): 3 s on 4 vCPUs (Intel Xeon).", "Together these used 34 vCPU-minutes."]}}